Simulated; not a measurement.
{"formula": "AgNb(PO4)2", "space_group": "C2/m", "property": "point defect", "of": {"defect": "Ag vacancy"}, "method": {"name": "HSE06 supercell at one k-point, with the atoms held where r²SCAN left them after a search in PBEsol, and corrected for its size", "program": "VASP 6.6.1, with our DFT code for the band gap and the permittivities, and pydefect 0.10.1 for the correction"}, "notes": ["Charges from +1 to −1 were calculated, in a supercell of 48 atoms whose images lie 9.6 Å apart. There, at one mean-value k-point, away from Γ, VASP relaxed nine defect structures with PBEsol, and then, with r²SCAN, the best at each charge that the defect held. A relaxation stops, often at its first step in the second functional, once it is predicted to gain under 4 meV more in the first or 8 meV in the second, and that gain is counted. One that runs out of steps may have up to 50 meV left. The size correction (after Kumagai and Oba) uses a static permittivity of 7.0 to 11.9 by axis.", "The remaining notes are on the crystal's structure and ground state.", "r²SCAN puts Cu's and Ag's filled d levels too high, so such a compound's gap is typically 0.8 to 1.5 eV too narrow, and can close."], "caution": "Some of these results are doubtful; see the notes after them.", "values": {"stable_charges": null, "transition_levels": null}, "structure": {"cell": {"a": 8.635, "b": 5.275, "c": 8.038, "beta": 98.95}, "sites": [["Ag", "2a", 0, 0, 0], ["Nb", "2c", 0, 0, 0.5], ["P", "4i", 0.3177, 0, 0.2892], ["O", "4i", 0.1997, 0, 0.4176], ["O", "4i", 0.2401, 0, 0.1112], ["O", "8j", 0.076, 0.2647, 0.6672]], "relaxed_in": "r²SCAN", "starting_structure": "a calculated one from the Alexandria database"}, "ground_state": {"method": "r²SCAN", "program": "our DFT code", "energy_above_hull_meV_per_atom": 16, "magnetic_order": "none"}, "notes_on_the_results": {"notes": ["VASP then ran HSE06 on two of the defect's structures and on the perfect cell, with the atoms held. Those are the states that were stable in r²SCAN or might become so, and the hybrid hasn't tested any other charge. The valence-band top is the perfect cell's highest level, moved by r²SCAN's step from its k-point to the true top, and the gap of 3.0 eV is HSE06's by our DFT code.", "Its levels in HSE06 aren't settled, since not every run finished soundly.", "Counting from the valence-band top, the study from r²SCAN's energies, in the same gap, has (0/−1) not settled.", "These further numbers aren't settled. HSE06 has only a state at a charge of −1, and so no level."], "on_the_method": {"known_error": "This sort of defect wasn't checked systematically, but donors' levels deeper than 0.1 eV were 0.3 eV from measured ones on average, and anion vacancies' 0.5 eV."}}, "run_times": {"this_property": ["Our DFT code, r²SCAN single point (12 atoms, 63 k-points): 8 s on 4 vCPUs (Intel Xeon).", "Our DFT code, HSE06 single point with band energies (12 atoms, 63 k-points, bands at 5 k-points): 1.8 min on 16 vCPUs (Intel Xeon).", "Our DFT code, r²SCAN single point with band energies (12 atoms, 108 k-points, bands at 4 k-points): 8 s on 4 vCPUs (Intel Xeon).", "Our DFT code, r²SCAN DFPT Γ-point phonons, permittivity and Born charges with their ground state (12 atoms, 96 k-points, further k-points of its own for the field's response): 28 s on 16 vCPUs (AMD EPYC).", "pydefect, finite-size charge corrections, 11 runs: 2 to 4 s each on 4 vCPUs, summing to 27 s.", "Its runs, timed or not, include those on the perfect crystal, and the semilocal search for the defect's structures."]}}